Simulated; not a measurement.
{"formula": "Ba5Si8O21", "space_group": "C2/c", "property": "band gap under pressure", "method": {"name": "r²SCAN, from cells of slightly less and more volume with the shape and atoms relaxed, at 0 K", "program": "dft", "known_error": "In our tests of r²SCAN on nine mostly stiff crystals without moments, the gap's dE/d ln V was on average 1.0 eV from the measured one and its dE/dP 7 meV per GPa, though a soft crystal's error per GPa can be many times that."}, "notes": ["The remaining notes are on the crystal's structure and ground state.", "The gap in r²SCAN is typically 20 to 30% too narrow, by our tests."], "caution": "Some of these results are doubtful; see the notes after them.", "structure": {"cell": {"a": 32.902, "b": 4.706, "c": 13.919, "beta": 98.02}, "sites": [["Ba", "4a", 0, 0, 0], ["Ba", "8f", 0.1119, 0.4835, 0.4445], ["Ba", "8f", 0.2181, 0.02, 0.8836], ["Si", "8f", 0.0494, 0.0774, 0.777], ["Si", "8f", 0.0714, 0.4271, 0.1608], ["Si", "8f", 0.1651, 0.4393, 0.209], ["Si", "8f", 0.193, 0.0592, 0.6012], ["O", "4e", 0, 0.9452, 0.25], ["O", "8f", 0.0435, 0.5032, 0.0624], ["O", "8f", 0.0627, 0.4083, 0.7598], ["O", "8f", 0.0649, 0.0086, 0.3859], ["O", "8f", 0.0676, 0.0921, 0.1896], ["O", "8f", 0.1194, 0.4802, 0.1466], ["O", "8f", 0.1599, -0.0234, 0.0062], ["O", "8f", 0.1677, 0.5139, 0.3204], ["O", "8f", 0.18, 0.1109, 0.1971], ["O", "8f", 0.1957, 0.3882, 0.6458], ["O", "8f", 0.2388, -0.0089, 0.581]], "relaxed_in": "r²SCAN", "starting_structure": "a measured one from the Crystallography Open Database"}, "values": {"gap_slope_with_pressure_meV_per_GPa": 69.3, "gap_slope_with_log_volume_eV": -3.93, "least_direct_gap_slope_with_log_volume_eV": -3.93, "hydrostatic_bulk_modulus_GPa": 56.7}, "ground_state": {"method": "r²SCAN", "program": "dft", "energy_above_hull_meV_per_atom": 4, "band_gap_eV": 5.22, "magnetic_order": "none"}, "notes_on_the_results": {"notes": ["With 2% less and more volume (steps of 0.02 in ln V), and the shape and atoms relaxed, the pressure changes by +1.19 and −1.08 GPa, which is a bulk modulus of 56.7 GPa. Each 1% of volume changes a by 0.36%, b by 0.41% and c by 0.24%, and the angles too.", "The r²SCAN gap changes by +77 meV when squeezed and by −80 meV when stretched, so dE/d ln V is −3.93 eV and dE/dP is 69.3 meV per GPa.", "The gap stays direct, so the least direct gap has nearly the same slope.", "Its elastic constants didn't settle whether the structure is mechanically stable, and these results are for it with its symmetry kept."]}, "run_times": {"this_property": ["r²SCAN relaxation in a fixed cell, 7 runs (68 atoms, 40 k-points): from 69 s (5 steps) to 2.1 min (8 steps) on 16 vCPUs (AMD EPYC), summing to 10 min.", "r²SCAN single point with band energies, 3 runs (68 atoms, 10 k-points, bands at 22 k-points): 24 to 33 s each on 16 vCPUs (AMD EPYC), summing to 84 s.", "Together these used 3.2 vCPU-hours."]}}